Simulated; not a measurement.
{"formula": "Ca2La3Ir2", "space_group": "C2/m", "property": "Bader charges", "method": {"name": "r²SCAN, with Bader's analysis of the density", "program": "our DFT code", "known_error": "In our tests on over 100 crystals, our DFT code's and VASP's mean charges of an element differed by 0.01 e in the median, and by about 0.3 e at most, in perchlorates, where our DFT code's match a calculation with all the electrons."}, "notes": ["A Bader charge is not an oxidation state: in a salt it's usually smaller, and in an alloy it also counts how the atoms share the space.", "Our own script averages the atoms' charges, and gives any maximum of the density on a bond between two like atoms of a non-metal or metalloid to those atoms.", "Electrons between the atoms, as in an electride, count as an atom's unless the density has a maximum there.", "The values leave out spin–orbit coupling."], "structure": {"cell": {"a": 12.899, "b": 3.983, "c": 9.45, "beta": 118.55}, "sites": [["Ca", "4i", 0.3207, 0, 0.1942], ["La", "2a", 0, 0, 0], ["La", "4i", 0.1178, 0, 0.4295], ["Ir", "4i", 0.3309, 0, 0.748]], "relaxed_in": "r²SCAN", "starting_structure": "a calculated one from the Alexandria database"}, "values": {"mean_charges_e": {"Ca": 1.18, "La": 0.78, "Ir": -2.35}, "mean_basin_volumes_Å3": {"Ca": 18.5, "La": 32.4, "Ir": 39.6}}, "ground_state": {"method": "r²SCAN", "program": "our DFT code", "energy_above_hull_meV_per_atom": 28, "magnetic_order": "none"}, "run_times": {"this_property": ["Our DFT code, r²SCAN single point with Bader charges (7 atoms, 432 k-points): 14 s on 16 vCPUs (AMD EPYC)."]}}